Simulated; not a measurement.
{"formula": "C14H26MnO20S2", "space_group": "P-1", "property": "magnetic ground state among collinear orders", "method": {"name": "r²SCAN+U+rVV10 (U = 1.7 eV on Mn)", "program": "dft", "known_error": "On oxides and halides with a U in our tests, it told rightly whether a magnet has a net moment or is an antiferromagnet in 158 of 184, missed measured ordered moments by 0.3 μB on average, and gave an order to 10 of 11 that really have none. Its competing phases and elements may have used any of our builds. Put on one zero, their energies agreed within 0.13 meV per atom in nine of ten, but about one magnetic run in fifty ended in another state."}, "notes": ["The moments are spins alone, and a site's is that within a sphere whose radius is about 0.4 of its atom's shortest bond.", "In our tests on oxides of divalent Mn or Ni, the gap in r²SCAN with a U was mostly too narrow, by up to 1.8 eV."], "caution": "Some of these results are doubtful; see the notes after them.", "structure": {"cell": {"a": 6.901, "b": 6.966, "c": 13.748, "alpha": 92.46, "beta": 90.05, "gamma": 118.7}, "sites": [["Mn", "1a", 0, 0, 0], ["H", "2i", 0.0919, 0.7295, 0.3486], ["H", "2i", 0.1141, 0.1427, 0.8135], ["H", "2i", 0.0917, 0.2101, 0.3864], ["H", "2i", 0.1301, 0.9234, 0.82], ["H", "2i", 0.14, 0.6594, 0.5805], ["H", "2i", 0.2108, 0.4566, 0.0737], ["H", "2i", 0.1988, 0.4399, 0.9614], ["H", "2i", 0.2972, 0.1703, 0.6163], ["H", "2i", 0.3122, 0.8959, 0.0875], ["H", "2i", 0.336, 0.3237, 0.2447], ["H", "2i", 0.3639, 0.722, 0.2087], ["H", "2i", 0.424, 0.151, 0.0872], ["H", "2i", 0.4608, 0.2226, 0.8692], ["C", "2i", 0.2603, 0.2405, 0.3929], ["C", "2i", 0.3074, 0.6875, 0.5885], ["C", "2i", 0.3394, 0.219, 0.4834], ["C", "2i", 0.3536, 0.7585, 0.4128], ["C", "2i", 0.386, 0.6622, 0.6768], ["C", "2i", 0.397, 0.3019, 0.3138], ["C", "2i", 0.4415, 0.7448, 0.5076], ["O", "2i", 0.0593, 0.3253, 0.7526], ["O", "2i", 0.0623, 0.673, 0.7672], ["O", "2i", 0.1417, 0.3514, 0.0182], ["O", "2i", 0.1599, 0.0608, 0.8558], ["O", "2i", 0.1507, 0.7268, 0.4146], ["O", "2i", 0.207, 0.166, 0.5593], ["O", "2i", 0.294, 0.0177, 0.0636], ["O", "2i", 0.3282, 0.6102, 0.8625], ["O", "2i", 0.379, 0.7107, 0.1384], ["O", "2i", 0.4618, 0.795, 0.3374], ["S", "2i", 0.1982, 0.5651, 0.7721]], "relaxed_in": "r²SCAN+U+rVV10 (U = 1.7 eV on Mn)", "starting_structure": "a measured one from the Crystallography Open Database"}, "values": {"magnetic_order": "ferromagnetic", "kind_of_order_is_decided_in_this_method": false, "net_moment_μB_per_formula_unit": 5.0, "magnetisation_T": 0.1, "site_moments_μB": {"Mn": 4.29}}, "ground_state": {"method": "r²SCAN+U+rVV10", "program": "dft", "energy_above_hull_meV_per_atom": 102}, "notes_on_the_results": {"notes": ["The lowest orders that were compared lie within 1 meV per magnetic atom of each other, so in this method the crystal would order only below about 10 K, if at all, unless other pairs of spins couple more strongly.", "Its volume ends 5% smaller than in the measured structure from which it began. The calculation leaves out thermal and zero-point expansion.", "The magnetic order is undecided, since the lowest states are too close to rank with confidence. One of them has opposed spins and no net moment, and the values are for another.", "This is the lowest state found from eight collinear starts. With the full k-points, and relaxed only where that promised a gain, the best other state, in which the share of Mn–Mn pairs that are opposed is none at 6.90 Å, all at 6.97 Å and all at 13.75 Å, lies within 0.1 meV per Mn of it."]}}